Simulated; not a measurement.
{"material": "amorphous SiO₂/largely crystalline HfO₂ with an oxide layer of 75% Be and 25% Y", "family": "dipole layers between amorphous silica and largely crystalline hafnia", "design": {"dopant": "Be", "codopant": "Y", "share": 25}, "added_cations_1e14_per_cm2": {"Be": 5.44, "Y": 1.81}, "method": "Learned potentials made this structure. NEP89 quenched the two films, and PET-MAD relaxed them, and then, with every mass set to 25 u, melted the middle of the stack at 5000 K, held it at 3200 K for 4.5 ps, cooled it to 1400 K in 9 ps and then to 100 K, and relaxed it. r²SCAN at 500 eV (PAW, Γ point, dipole correction) then relaxed it for up to 12 steps, towards 0.12 eV/Å. Atoms tagged 0 stayed where the potentials put them, and those tagged 2 moved as one body. The undoped stacks' and crystalline oxides' values were calculated beforehand in the DFT code, with the same PAW files. A threshold shift is the vacuum step of a blank, which is the same stack with a layer of HfO₂, less this stack's.", "check_against_measurements": "This method missed its check: for six elements, differences between mean shifts were 0.32 V off, where 0.25 was allowed and predicting no change gives 0.44. That supports a large change's direction, and not its size. The other quantities are unchecked. No measured shift was compared for Be. Measured with Y alone, in other stacks: −0.14 V for 0.1 nm of its oxide, and −0.22 V for 0.7 nm (Zheng et al., IEEE Transactions on Electron Devices, 2022).", "limits": "There is no silicon channel, gate metal or fixed charge, and the layer was put at the interface by hand. The potentials have no explicit long-range electrostatics. PET-MAD's energies favour large dipoles more than r²SCAN's do, so it probably exaggerates differences between layers. The slab's free faces can set its gap. The melt's height is fixed by an assumed volume for each oxide, which the added thickness mostly repeats.", "note": "This is one small glass. Its step scatters from glass to glass by 0.6 to 1.2 V, depending on the layer, so only the mean of many is a prediction. A state's shares are as the DFT code divides it among the atoms, and another division would give other shares.", "zero_of_the_shifts": "The blank only adds HfO₂ to HfO₂, which should shift nothing, yet its vacuum step lies 0.26 ± 0.05 V from that of the stack with no layer, for an unknown cause. So the zero of these shifts is unsure by about that much, and those from the blank were mostly more negative than the measured ones. This layer's mean shift is negative from the blank and positive from the stack with no layer, so the calculation doesn't show which way it moves a threshold.", "threshold_shift_of_all_cells_V": {"mean": -0.084, "standard_error": 0.073, "cells": 128, "mean_from_the_stack_with_no_layer": 0.18}, "r2SCAN": {"vacuum_step_hafnia_less_silica_eV": -0.144, "slab_gap_eV": 3.932, "highest_filled_state_shares": {"O": 0.93, "Si": 0.0, "Hf": 0.04, "Be": 0.03, "Y": 0.0}, "lowest_empty_state_shares": {"O": 0.65, "Si": 0.32, "Hf": 0.0, "Be": 0.02, "Y": 0.01}, "threshold_shift_V": -1.448, "largest_force_left_eV_per_angstrom": 0.103, "dopants": {"Be": {"effective_coordination_number": 3.03, "oxygen_bond_angstrom": 1.545, "share_of_its_oxygens_on_Si": 0.27, "share_of_its_oxygens_on_Hf": 0.6}, "Y": {"effective_coordination_number": 4.19, "oxygen_bond_angstrom": 2.216, "share_of_its_oxygens_on_Si": 0.33, "share_of_its_oxygens_on_Hf": 0.78}}, "Si_O_Si_bridges": 44, "oxygens_on_one_Si": 8, "O_O_bonds": 0}, "structure_from_the_learned_potentials": {"cell_angstrom": [10.5, 10.5, 28.0], "elements": "O O O Si O O Si O O Si Si Si O O Si Si O Si O Si O Si Si Si O O Si O Si O O O Si Si O O Si O O Si O O Si O O O O O O O O O O Si O Si Si O O Si O O O O O O O O Si O O O O O O O Hf Hf Hf Hf Hf Hf O Hf O Hf O O O O Hf O Hf O O O Hf O O Hf O O O O O O Hf Hf O O O O Hf Hf O O O O O O O O O O Hf O O O O O Hf Hf Hf Hf O Hf O Hf O O O O O Hf O Be Y O O Y O O Be O O O Be Be Be Be O", "tags": "10010000100000111011110111110010001010000100001011110011000110000111010121122221211111121222112222112211111121212121211121222121221122221212122111111111111111111", "positions_angstrom": [[1.331, 0.654, 13.901], [1.394, 6.51, 7.588], [8.62, 4.161, 5.33], [0.277, 7.938, 11.208], [8.257, 10.079, 8.87], [5.277, 7.773, 5.802], [3.845, 8.242, 6.37], [9.301, 0.424, 6.768], [4.542, 8.588, 10.498], [4.896, 7.31, 9.081], [1.675, 0.043, 8.956], [8.517, 4.153, 8.458], [9.757, 8.275, 7.502], [2.667, 0.768, 7.919], [8.297, 9.665, 10.436], [7.094, 2.005, 11.137], [5.736, 1.908, 12.036], [6.628, 7.547, 6.656], [4.432, 6.009, 9.873], [2.933, 0.637, 13.687], [4.035, 2.171, 10.068], [9.335, 6.599, 13.651], [4.367, 3.67, 6.373], [3.098, 9.246, 11.236], [10.026, 2.615, 14.245], [10.436, 7.196, 12.591], [7.89, 4.788, 11.386], [9.778, 9.259, 11.039], [2.022, 5.938, 6.205], [6.277, 7.185, 8.223], [7.199, 8.537, 10.632], [3.202, 4.806, 6.238], [3.911, 0.792, 6.908], [8.727, 9.536, 7.42], [6.578, 2.439, 9.655], [3.847, 7.892, 7.974], [0.262, 1.372, 14.92], [3.892, 2.138, 5.95], [4.679, 3.568, 7.962], [0.535, 7.675, 8.308], [0.061, 2.708, 6.499], [7.99, 3.191, 11.778], [7.195, 4.681, 6.001], [7.486, 8.92, 6.588], [1.434, 8.998, 8.552], [0.747, 5.16, 5.488], [7.958, 1.258, 17.517], [3.81, 9.864, 6.127], [0.086, 7.141, 9.792], [7.93, 0.605, 11.259], [6.197, 9.443, 12.789], [3.279, 1.988, 12.782], [7.202, 4.192, 7.538], [10.064, 4.243, 6.15], [6.393, 5.294, 11.259], [4.814, 5.532, 11.417], [5.148, 2.332, 8.891], [7.341, 6.294, 5.939], [0.371, 0.977, 8.755], [4.259, 2.495, 11.627], [2.457, 10.479, 10.369], [2.702, 7.331, 5.616], [9.688, 4.899, 7.601], [8.979, 2.593, 8.575], [5.714, 4.137, 5.523], [1.882, 8.195, 11.33], [4.182, 4.092, 11.828], [8.497, 4.886, 9.89], [9.943, 1.676, 7.623], [4.384, 6.585, 12.48], [5.21, 1.019, 7.904], [3.395, 9.891, 12.699], [9.944, 0.684, 22.67], [4.943, 7.792, 14.594], [2.745, 1.658, 18.344], [1.194, 3.077, 20.654], [2.947, 4.494, 21.135], [1.194, 1.832, 22.242], [8.2, 7.076, 22.245], [10.01, 5.576, 17.02], [6.446, 4.495, 21.134], [8.327, 2.998, 18.495], [6.521, 9.806, 15.224], [8.139, 7.861, 18.601], [4.422, 6.861, 16.864], [3.16, 0.071, 17.033], [6.429, 6.908, 18.863], [8.206, 8.326, 20.662], [8.673, 3.909, 16.684], [1.196, 5.605, 20.854], [9.947, 9.74, 21.148], [1.198, 8.326, 20.662], [1.203, 2.947, 18.42], [8.347, 6.752, 16.798], [9.95, 8.373, 22.624], [2.946, 8.374, 22.618], [8.196, 1.829, 22.24], [2.944, 3.127, 22.61], [4.325, 3.888, 16.823], [8.289, 3.7, 14.709], [9.945, 3.125, 22.615], [4.695, 0.356, 20.851], [9.895, 9.462, 19.059], [1.211, 6.933, 16.603], [6.543, 9.484, 18.966], [2.828, 6.823, 18.727], [4.694, 7.854, 18.611], [3.006, 5.483, 16.918], [4.697, 5.609, 20.847], [3.556, 5.395, 14.862], [6.443, 3.126, 22.606], [2.936, 4.18, 18.979], [2.944, 9.743, 21.144], [6.51, 10.404, 17.13], [2.95, 5.932, 22.663], [6.443, 3.652, 18.9], [8.198, 0.352, 20.856], [9.916, 4.302, 18.92], [0.876, 1.529, 16.454], [4.769, 9.246, 17.061], [2.945, 0.686, 22.666], [6.552, 4.591, 14.417], [1.193, 0.354, 20.857], [4.693, 3.082, 20.651], [6.445, 9.743, 21.143], [10.078, 1.742, 18.711], [6.447, 5.932, 22.662], [8.599, 7.887, 14.324], [8.201, 3.077, 20.654], [8.198, 5.605, 20.851], [9.838, 0.187, 17.406], [4.545, 2.889, 18.521], [4.694, 1.832, 22.236], [4.699, 7.078, 22.241], [9.946, 5.93, 22.667], [9.947, 4.492, 21.139], [7.247, 2.021, 14.601], [1.197, 7.077, 22.246], [1.211, 4.332, 16.948], [6.448, 8.374, 22.615], [2.953, 9.444, 18.919], [4.697, 8.331, 20.659], [6.443, 0.686, 22.664], [1.217, 8.041, 18.628], [2.849, 8.914, 15.651], [5.967, 8.784, 11.48], [4.813, 3.551, 14.743], [3.657, 0.947, 15.1], [10.028, 6.885, 18.671], [7.87, 0.146, 13.82], [9.748, 5.559, 14.83], [5.029, 1.231, 17.462], [4.281, 6.542, 14.024], [8.575, 5.535, 12.621], [1.0, 9.435, 17.088], [9.627, 0.216, 15.242], [1.548, 8.359, 16.066], [5.764, 8.94, 14.147], [8.307, 7.949, 15.848], [4.24, 8.14, 15.9], [8.323, 9.16, 16.953]]}, "structure_after_r2SCAN": {"cell_angstrom": [10.5, 10.5, 28.0], "elements": "O O O Si O O Si O O Si Si Si O O Si Si O Si O Si O Si Si Si O O Si O Si O O O Si Si O O Si O O Si O O Si O O O O O O O O O O Si O Si Si O O Si O O O O O O O O Si O O O O O O O Hf Hf Hf Hf Hf Hf O Hf O Hf O O O O Hf O Hf O O O Hf O O Hf O O O O O O Hf Hf O O O O Hf Hf O O O O O O O O O O Hf O O O O O Hf Hf Hf Hf O Hf O Hf O O O O O Hf O Be Y O O Y O O Be O O O Be Be Be Be O", "tags": "10010000100000111011110111110010001010000100001011110011000110000111010121122221211111121222112222112211111121212121211121222121221122221212122111111111111111111", "positions_angstrom": [[1.301, 0.486, 13.762], [1.394, 6.51, 7.588], [8.62, 4.161, 5.33], [0.265, 7.838, 11.192], [8.257, 10.079, 8.87], [5.277, 7.773, 5.802], [3.845, 8.242, 6.37], [9.301, 0.424, 6.768], [4.549, 8.525, 10.442], [4.896, 7.31, 9.081], [1.675, 0.043, 8.956], [8.517, 4.153, 8.458], [9.757, 8.275, 7.502], [2.667, 0.768, 7.919], [8.284, 9.606, 10.426], [7.083, 1.965, 11.118], [5.717, 1.925, 12.015], [6.628, 7.547, 6.656], [4.394, 5.967, 9.776], [2.91, 0.458, 13.637], [4.033, 2.052, 10.035], [9.371, 6.378, 13.548], [4.367, 3.67, 6.373], [3.084, 9.153, 11.179], [9.64, 2.043, 13.975], [10.518, 7.022, 12.551], [7.793, 4.72, 11.335], [9.747, 9.164, 11.052], [2.022, 5.938, 6.205], [6.277, 7.185, 8.223], [7.182, 8.473, 10.566], [3.202, 4.806, 6.238], [3.911, 0.792, 6.908], [8.727, 9.536, 7.42], [6.581, 2.418, 9.641], [3.847, 7.892, 7.974], [0.11, 1.009, 14.76], [3.892, 2.138, 5.95], [4.679, 3.568, 7.962], [0.535, 7.675, 8.308], [0.061, 2.708, 6.499], [8.005, 3.133, 11.756], [7.195, 4.681, 6.001], [7.486, 8.92, 6.588], [1.434, 8.998, 8.552], [0.747, 5.16, 5.488], [8.009, 0.857, 17.358], [3.81, 9.864, 6.127], [0.059, 7.091, 9.753], [7.879, 0.542, 11.246], [6.194, 9.335, 12.746], [3.319, 1.846, 12.802], [7.202, 4.192, 7.538], [10.064, 4.243, 6.15], [6.252, 5.052, 11.189], [4.689, 5.415, 11.307], [5.148, 2.332, 8.891], [7.341, 6.294, 5.939], [0.371, 0.977, 8.755], [4.2, 2.417, 11.591], [2.456, 10.436, 10.367], [2.702, 7.331, 5.616], [9.688, 4.899, 7.601], [8.979, 2.593, 8.575], [5.714, 4.137, 5.523], [1.87, 8.115, 11.241], [3.982, 4.001, 11.678], [8.438, 4.879, 9.867], [9.943, 1.676, 7.623], [4.288, 6.481, 12.368], [5.21, 1.019, 7.904], [3.411, 9.746, 12.644], [9.996, 0.158, 22.532], [5.152, 7.438, 14.498], [2.719, 1.213, 18.066], [1.247, 2.551, 20.516], [2.999, 3.968, 20.998], [1.246, 1.306, 22.104], [8.252, 6.55, 22.107], [10.078, 5.179, 16.908], [6.499, 3.97, 20.997], [8.372, 2.565, 18.361], [6.566, 9.566, 15.16], [8.192, 7.385, 18.484], [4.561, 6.379, 16.721], [3.27, -0.43, 16.941], [6.505, 6.398, 18.728], [8.258, 7.8, 20.525], [8.686, 3.558, 16.559], [1.248, 5.079, 20.717], [9.999, 9.215, 21.01], [1.25, 7.8, 20.524], [1.222, 2.523, 18.257], [8.414, 6.34, 16.652], [10.002, 7.847, 22.487], [2.998, 7.849, 22.48], [8.248, 1.304, 22.102], [2.996, 2.601, 22.473], [4.352, 3.469, 16.664], [8.243, 3.486, 14.62], [9.997, 2.6, 22.478], [4.747, -0.17, 20.714], [9.991, 8.992, 18.901], [1.195, 6.592, 16.423], [6.619, 8.973, 18.875], [2.857, 6.358, 18.509], [4.769, 7.331, 18.483], [3.06, 5.09, 16.67], [4.75, 5.083, 20.709], [3.626, 5.082, 14.681], [6.496, 2.6, 22.468], [2.957, 3.672, 18.867], [2.996, 9.217, 21.006], [6.575, 9.973, 17.097], [3.003, 5.406, 22.526], [6.477, 3.185, 18.759], [8.25, -0.173, 20.718], [9.968, 3.846, 18.765], [0.611, 1.337, 16.277], [4.89, 8.754, 16.97], [2.998, 0.16, 22.529], [6.6, 4.436, 14.223], [1.246, -0.172, 20.719], [4.745, 2.557, 20.514], [6.497, 9.218, 21.006], [10.111, 1.286, 18.628], [6.5, 5.407, 22.525], [8.655, 7.608, 14.282], [8.254, 2.551, 20.516], [8.25, 5.08, 20.714], [9.88, -0.22, 17.284], [4.565, 2.46, 18.376], [4.746, 1.306, 22.098], [4.751, 6.553, 22.104], [9.998, 5.405, 22.53], [9.999, 3.966, 21.002], [6.956, 1.91, 14.649], [1.25, 6.552, 22.108], [1.268, 3.968, 16.801], [6.501, 7.849, 22.478], [3.013, 8.964, 18.792], [4.749, 7.805, 20.522], [6.495, 0.16, 22.526], [1.274, 7.629, 18.466], [2.982, 8.426, 15.546], [5.965, 8.707, 11.432], [4.981, 3.178, 14.624], [3.608, 0.61, 15.068], [10.101, 6.426, 18.55], [7.8, 0.118, 13.808], [9.754, 5.177, 14.597], [5.072, 0.75, 17.446], [4.365, 6.266, 13.901], [8.479, 5.611, 12.424], [1.119, 9.13, 16.912], [9.613, -0.25, 15.092], [1.618, 7.994, 15.906], [5.868, 8.675, 14.078], [8.38, 7.593, 15.772], [4.397, 7.692, 15.804], [8.364, 8.747, 16.876]]}, "run_times": ["melt and quench of 2 cells with the learned potential PET-MAD, 64 runs (161 atoms): 2,073 to 7,025 s each on 4 vCPUs (AMD EPYC, Intel Xeon).", "r²SCAN relaxation, 128 runs (161 atoms): 112 to 794 s each on 16 vCPUs (AMD EPYC, Intel Xeon).", "HSE06 single point, 4 runs (161 atoms): 350 to 705 s each on 16 vCPUs (AMD EPYC, Intel Xeon)."]}